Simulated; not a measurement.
{"formula": "TlAgBiBr6", "space_group": "P-31c", "property": "electric field gradients and quadrupole couplings", "method": {"name": "r²SCAN+rVV10", "program": "dft", "known_error": "In our tests on 74 crystals, 83 quadrupole couplings of various elements lay typically 10% from the measured ones, and within 25% four times in five, though small ones can be far off."}, "notes": ["The gradients are for atoms at rest. Vzz is the tensor's principal value of largest size. A coupling is the size of eQVzz/h, for the isotope's tabulated quadrupole moment Q (Stone, IAEA, INDC(NDS)-0833, 2021, and for Bi arXiv:2503.19488). The gradients are calculated with harder PAW data than usual, which can change the gradients at elements other than Bi by about a tenth.", "Spin–orbit coupling is left out, which can move the gradients at and beside Tl and Bi. In our tests it moved some heavy elements' by next to nothing, and Bi's in Bi₂Se₃ by over half."], "caution": "Some of these results are doubtful; see the notes after them.", "structure": {"cell": {"a": 7.135, "c": 13.326}, "sites": [["Tl", "2b", 0, 0, 0], ["Ag", "2c", "1/3", "2/3", 0.25], ["Bi", "2d", "2/3", "1/3", 0.25], ["Br", "12i", 0.0083, 0.3548, 0.1285]], "relaxed_in": "r²SCAN+rVV10", "starting_structure": "a calculated one from the Alexandria database"}, "values": {"sites": {"Tl": {"Vzz_1e21_V_per_m2": -0.08, "asymmetry": 0.0}, "Ag": {"Vzz_1e21_V_per_m2": 0.18, "asymmetry": 0.0}, "Bi": {"Vzz_1e21_V_per_m2": 2.54, "asymmetry": 0.0, "Vzz_axis": "along c", "isotope": "209Bi", "quadrupole_coupling_size_MHz": 25.9, "highest_NQR_line_MHz": 4.32}, "Br": {"Vzz_1e21_V_per_m2": -25.3, "asymmetry": 0.65, "isotope": "79Br", "quadrupole_coupling_size_MHz": 189, "highest_NQR_line_MHz": 101}}}, "ground_state": {"method": "r²SCAN+rVV10", "program": "dft", "energy_above_hull_meV_per_atom": 54, "magnetic_order": "none"}, "notes_on_the_results": {"notes": ["At Bi, a coarser mesh of k-points changes the gradient by 6%.", "By Löwdin's projections, Bi's p orbital along the axis of Vzz holds 0.67 electrons, and the two across it 0.68 each on average. These counts move charge from anions to cations, so they compare only between sites with like neighbours, and to about 0.03 electron. In our tests an imbalance of under 0.2 electron followed the gradient poorly.", "At Tl, Ag and Br, a coarser mesh of k-points may change the gradient by up to a quarter, or by 0.04 × 10²¹ V/m² where it is small.", "The remaining notes are on the crystal's structure and ground state.", "In our runs, under 1% of the halogen-rich crystals that began from a measured structure were metals without moments. So the real crystal may distort, split its valences or take moments, and have a gap, though HSE06 seldom opened one in such a metal's own structure."]}, "run_times": {"this_property": ["r²SCAN+rVV10 single point with electric field gradients, 2 runs (18 atoms, 800 eV cutoff): 61 s (196 k-points) and 2.1 min (405 k-points) on 16 vCPUs (Intel Xeon).", "r²SCAN+rVV10 single point (18 atoms, 196 k-points): 23 s on 16 vCPUs (Intel Xeon).", "Together these used 55 vCPU-minutes."]}}